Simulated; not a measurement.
{"formula": "Ca3ReO6", "space_group": "P2_1/c", "property": "magnetic ordering temperature, exchange couplings and magnons", "method": {"name": "r²SCAN fit to collinear orders' energies, with a classical Monte Carlo", "program": "The DFT code and UppASD 6.0.2", "known_error": "On insulators in our tests, it came within a quarter of the measured ordering temperature for 8 of 17, and was mostly too high."}, "notes": ["These values belong to the calculated collinear order, which may well not be the real one, and another order would have others.", "The couplings are from the energies of collinear orders, with the relaxed crystal held. 17 runs were made, in cells of up to 40 atoms. The k-meshes have 36 to 72 points.", "The magnons are from linear spin-wave theory without anisotropy.", "The Curie–Weiss temperature is much rougher than an ordering temperature, and can have the wrong sign where couplings compete.", "A coupling's neighbours are the number of such pairs that an atom of its first site has, on average.", "With the same couplings, quantum spins S would have mean-field and Curie–Weiss temperatures (S + 1)/S times as large as these classical ones.", "The values leave out spin–orbit coupling.", "The remaining notes are on the crystal's structure and ground state.", "A real form can lie above another if it is made at high pressure or temperature. DFT can also misrank two forms, as r²SCAN puts rutile above anatase, and hcp Co above bcc.", "The magnetic orders were compared without spin–orbit coupling, which is strong on Re, and can change which is lowest.", "r²SCAN can choose the wrong magnetic order, or give one to a crystal that really has none."], "caution": "Some of these results are doubtful; see the notes after them.", "structure": {"cell": {"a": 5.496, "b": 5.809, "c": 9.677, "beta": 124.21}, "sites": [["Ca", "2a", 0, 0, 0], ["Ca", "4e", 0.2597, 0.0598, 0.7464], ["Re", "2d", 0.5, 0, 0.5], ["O", "4e", 0.1606, 0.0543, 0.2737], ["O", "4e", 0.2641, 0.6701, 0.0464], ["O", "4e", 0.4028, 0.2208, 0.071]], "relaxed_in": "r²SCAN", "starting_structure": "a calculated one from the Materials Project"}, "values": {"neel_temperature_K": 38, "mean_field_temperature_K": 60, "curie_weiss_temperature_K": 55, "model_keeps_the_order": true, "magnon_bandwidth_meV": 49, "fastest_magnon_speed_km_per_s": 4.9, "slowest_magnon_speed_km_per_s": 0.94, "mean_spins_with_what_they_induce_μB": {"Re": 1.0}, "chief_couplings": [{"pair": "Re–Re", "distance_Å": 5.64, "neighbours": 4, "spins": "parallel", "J_meV": 2.97}, {"pair": "Re–Re", "distance_Å": 5.67, "neighbours": 4, "spins": "opposed", "J_meV": 0.83}, {"pair": "Re–Re", "distance_Å": 5.81, "neighbours": 2, "spins": "parallel", "J_meV": 1.52}, {"pair": "Re–Re", "distance_Å": 8.0, "neighbours": 4, "spins": "opposed", "J_meV": -1.0}]}, "ground_state": {"method": "r²SCAN", "program": "dft", "energy_above_hull_meV_per_atom": 6, "magnetic_order": "antiferromagnetic", "kind_of_order_is_decided_in_this_method": false}, "notes_on_the_results": {"notes": ["They are fitted to E = −Σ J e·e over pairs of unit vectors, so a positive J favours parallel spins. There are 6 couplings, out to 8.0 Å, which take in those of longer bonds. Of the couplings, 1 is too small to tell from none, and taken as none. The fit misses the energies by 0.22 meV per spin, where those energies span 16 meV per spin. So large a misfit could hide weak couplings that matter, so the results are rough.", "All of one atom's couplings add up to: Re +15.6 meV. In such a sum each counts as positive where it favours this order. In the model, parallel spins lie 0.69 meV per spin above this order, with the structure held.", "In the model this order is stable against every small turn, so no spiral, canting or other order lies lower.", "The remaining notes are on the crystal's structure and ground state.", "The crystal lies 6 meV per atom above another structure of this formula, one from OQMD in space group R-3.", "The magnetic order is undecided, since the lowest states are too close to rank with confidence.", "The gap depends on the order: in r²SCAN and on the same k-points, another state, with a net moment of 1.0 μB per formula unit, has no gap.", "The ground state's band edges weren't searched for again with spin–orbit coupling, so its gap with that may be too wide.", "Without a U, the gap in r²SCAN of a compound with moments on an open d shell can be several times too narrow."]}, "run_times": {"this_property": ["r²SCAN single point, 17 runs (spin-polarised): from 11 s (20 atoms, 72 k-points) to 45 s (40 atoms, 36 k-points) on 16 vCPUs, summing to 6.5 min.", "UppASD, classical Heisenberg Monte Carlo temperature scan with the model's ground state and spin waves (4 spins and 28 couplings per cell, supercells of some thousands of spins): 21 s on 16 vCPUs (Intel Xeon).", "Together these used 1.8 vCPU-hours."]}}